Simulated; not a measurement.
{"formula": "AgSb(SO4)2", "space_group": "R-3", "property": "relaxed structure and formation energy", "method": {"name": "r²SCAN", "program": "dft", "known_error": "On oxides and halides in our tests, it missed measured formation enthalpies by 0.07 eV per atom and volumes by 1% on average. Its competing phases and elements may have used any of our builds. Put on one zero, their energies agreed within 0.13 meV per atom in nine of ten, but about one magnetic run in fifty ended in another state."}, "notes": ["A learned potential took the relaxation's first steps, and DFT finished it. No distortion of lower symmetry was looked for, except any that an order of spins or orbitals brings, so the crystal may be unstable against one.", "The values with spin–orbit coupling rest on a further run, with no atom moved. All the others leave it out.", "The hull is built from a list of measured and predicted phases of these elements, in the same method. Most of those were relaxed by a learned potential and then loosely by DFT, which in a few left the potential's cell as it was.", "In our tests the cohesive energies of 22 transition metals missed by 0.4 eV per atom on average, and a compound carries its elements' errors in proportion.", "A label such as O1 counts that element's sites, in the structure's order.", "Our list of phases has no other structure of this formula, so none was compared.", "r²SCAN puts Cu's and Ag's filled d levels too high, so such a compound's gap is typically 0.8 to 1.5 eV too narrow, and can close."], "structure": {"cell": {"a": 4.975, "c": 21.549}, "sites": [["Ag", "3a", 0, 0, 0], ["Sb", "3b", 0, 0, 0.5], ["S", "6c", 0, 0, 0.2548], ["O", "6c", 0, 0, 0.3219], ["O", "18f", 0.017, 0.2899, 0.7699]], "relaxed_in": "r²SCAN", "before_relaxation": {"source": "a calculated one from the Alexandria database", "space_group": "R-3", "cell": {"a": 5.035, "c": 22.746}, "sites": [["Ag", "3a", 0, 0, 0], ["Sb", "3b", 0, 0, 0.5], ["S", "6c", 0, 0, 0.2513], ["O", "6c", 0, 0, 0.3155], ["O", "18f", 0.0058, 0.2836, 0.772]]}}, "values": {"formation_energy_eV_per_atom": -1.216, "energy_above_hull_meV_per_atom": 52, "cohesive_energy_eV_per_atom": 4.05, "band_gap_eV": 3.74, "gap_is_direct": false, "least_direct_gap_eV": 3.99, "density_g_per_cm3": 4.55, "volume_Å3_per_atom": 12.83, "magnetic_order": "none", "formation_energy_with_spin_orbit_eV_per_atom": -1.21, "band_gap_with_spin_orbit_eV": 3.67, "least_direct_gap_with_spin_orbit_eV": 3.92, "dimensions_of_bonding": 3, "is_polar": false, "nearest_neighbours_Å": {"S–O": 1.45, "Sb–O": 2.31, "Ag–O": 2.83}, "neighbours": {"Ag": "12 O (6 at 2.83 and 6 at 2.88 Å) [AgO₁₂ cuboctahedron]", "Sb": "6 O at 2.31 Å [SbO₆ octahedron]", "S": "4 O (1 at 1.45 and 3 at 1.50 Å)", "O1": "1 S at 1.45 Å and 3 Ag at 2.88 Å", "O2": "1 S at 1.50 Å, 1 Sb at 2.31 Å (S–O–Sb 128°) and 1 Ag at 2.83 Å"}, "lowest_mixture_of_other_formulas": [{"formula": "Sb2(SO4)3", "space_group": "P2_1/c", "share_of_atoms": 0.708, "formation_energy_eV_per_atom": -1.384, "structure_is_from": "OQMD"}, {"formula": "Ag2SO4", "space_group": "Fddd", "share_of_atoms": 0.292, "formation_energy_eV_per_atom": -0.986, "structure_is_from": "the Materials Project"}], "energy_above_that_mixture_meV_per_atom": 52}, "notes_on_the_results": {"notes": ["Through its 12 O, Ag shares edges with 6 Ag and 6 S, and corners with 6 Sb. Through its 6 O, Sb shares corners with 6 Ag and 6 S. Through its 4 O, S shares edges with 3 Ag, and corners with 3 Sb.", "The formation energy is relative to fcc Ag, rhombohedral Sb, orthorhombic S₈ and O₂ molecules.", "No moments survive from a start with parallel spins.", "The band gap is indirect, from a point near k = (0.03, 0.33, 1) to the zone-boundary point k = (0, 0, 1.5). The least direct gap lies at the zone-boundary point k = (0, 0, 1.5). Here k is in the reciprocal axes of the conventional cell."]}, "run_times": {"relaxation_and_ground_state": ["The learned potential PET-MAD, first guess at the structure, which DFT may not use (12 atoms): 21 s on 4 vCPUs (AMD EPYC).", "r²SCAN single point, 2 runs (12 atoms): 6 s (49 k-points) and 12 s (81 k-points, spin-polarised) on 4 vCPUs (AMD EPYC).", "r²SCAN relaxation (12 atoms, 81 k-points, 8 steps): 16 s on 4 vCPUs (AMD EPYC).", "r²SCAN relaxation (12 atoms, 256 k-points, 2 steps): 8 s on 16 vCPUs (AMD EPYC).", "r²SCAN single point with band energies, 3 runs (12 atoms, 81 k-points): from 9 s (bands at 19 k-points) to 14 s (bands at 79 k-points) on 4 vCPUs (AMD EPYC), summing to 34 s.", "r²SCAN+SOC single point with band energies (12 atoms, 49 k-points, bands at 10 k-points): 6 s on 16 vCPUs (AMD EPYC).", "Together these used 9.7 vCPU-minutes."]}}